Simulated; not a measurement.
{"formula": "BaSr3Np2N6", "space_group": "C2/m", "property": "Bader charges", "method": {"name": "r²SCAN, with Bader's analysis of the density", "program": "our DFT code", "known_error": "In our tests on over 100 crystals, our DFT code's and VASP's mean charges of an element differed by 0.01 e in the median, and by about 0.3 e at most, in perchlorates, where our DFT code's match a calculation with all the electrons."}, "notes": ["Sites are numbered by element in the order of the structure's list, and are given only where an element's atoms differ by 0.05 e or more.", "A Bader charge is not an oxidation state: in a salt it's usually smaller, and in an alloy it also counts how the atoms share the space.", "Our own script averages the atoms' charges, and gives any maximum of the density on a bond between two like atoms of a non-metal or metalloid to those atoms.", "The values leave out spin–orbit coupling.", "The remaining notes are on the crystal's structure and ground state.", "A partly filled 5f shell has several states in r²SCAN, and a calculation can end in one that is up to 0.1 eV per atom above the lowest, with another gap and another ranking of the magnetic orders.", "The ground state's moments on neptunium are the spins alone, without the orbital moments that spin–orbit coupling brings. The real moments on neptunium, and their order, may be quite different, or they may vanish.", "r²SCAN puts the filled 5f levels of neptunium too high and the empty ones too low, so the real gap may be much wider than r²SCAN's.", "The ground state's two gaps alone don't show whether spin–orbit coupling has inverted the bands.", "With spin–orbit coupling a gap in r²SCAN is usually too narrow, unless the bands are inverted, so it needn't be nearer the real one than the gap without.", "r²SCAN can choose the wrong magnetic order, or give one to a crystal that really has none."], "structure": {"cell": {"a": 15.796, "b": 3.72, "c": 7.459, "beta": 102.51}, "sites": [["Ba", "2a", 0, 0, 0], ["Sr", "2c", 0, 0, 0.5], ["Sr", "4i", 0.3302, 0, 0.1585], ["Np", "4i", 0.3269, 0, 0.6645], ["N", "4i", 0.1735, 0, 0.1304], ["N", "4i", 0.1912, 0, 0.5912], ["N", "4i", 0.4581, 0, 0.7092]], "relaxed_in": "r²SCAN", "starting_structure": "a calculated one from the Alexandria database"}, "values": {"mean_charges_e": {"Ba": 1.33, "Sr": 1.43, "Np": 2.17, "N": -1.66}, "charges_of_unlike_sites_e": {"Sr1": 1.47, "Sr2": 1.41, "N1": -1.76, "N2": -1.6, "N3": -1.62}, "mean_basin_volumes_Å3": {"Ba": 24.0, "Sr": 18.3, "Np": 17.2, "N": 16.8}}, "ground_state": {"method": "r²SCAN", "program": "our DFT code", "energy_above_hull_meV_per_atom": 47, "magnetic_order": "antiferromagnetic"}, "run_times": {"this_property": ["Our DFT code, r²SCAN single point with Bader charges (12 atoms, 200 k-points, spin-polarised): 93 s on 16 vCPUs (Intel Xeon)."]}}